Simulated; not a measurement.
{"formula": "Ba2Pb(AsO4)2", "space_group": "R-3m", "property": "refractive index and optical absorption", "method": {"name": "r²SCAN by independent particles, moved to HSE06's gap, without excitons, local fields, phonons or spin–orbit coupling", "program": "dft", "known_error": "In our tests on 54 crystals with direct gaps over 1.2 eV, it missed the refractive index measured below the gap by 3% on average, while Abbe numbers were about a quarter too high, and absorption near the edge was often only half the measured."}, "notes": ["If p, d or f levels of Pb form a band edge, spin–orbit coupling mixes them, which can brighten a weak or forbidden transition, though not one that parity forbids.", "The onsets share the error of HSE06's gap. In our tests on 56 compounds of Tl, Pb or Bi, HSE06 without spin–orbit coupling missed the measured gap by 0.5 eV on average, and was usually too wide.", "Coordinates of k are in the reciprocal axes of the conventional cell.", "The remaining notes are on the crystal's structure and ground state.", "The gap in r²SCAN is typically 20 to 30% too narrow, by our tests.", "With spin–orbit coupling a gap in r²SCAN is usually too narrow, so it needn't be nearer the real one than the gap without."], "caution": "Some of these results are doubtful; see the notes after them.", "structure": {"cell": {"a": 5.744, "c": 21.023}, "sites": [["Ba", "6c", 0, 0, 0.2051], ["Pb", "3a", 0, 0, 0], ["As", "6c", 0, 0, 0.4037], ["O", "6c", 0, 0, 0.3243], ["O", "18h", 0.1608, 0.8392, 0.5687]], "relaxed_in": "r²SCAN", "starting_structure": "a calculated one, made by putting other elements into a structure from the Materials Project or the Crystallography Open Database and relaxing it with the learned potential PET-OMat"}, "values": {"refractive_index_at_long_wavelengths": 1.91, "electronic_permittivity": 3.63, "refractive_index_at_589_nm": 1.94, "refractive_index_at_589_nm_by_polarisation": {"across c": 1.93, "along c": 1.96}, "birefringence_at_long_wavelengths": 0.029, "birefringence_at_589_nm": 0.029, "abbe_number": 38, "onset_of_direct_absorption_at_1_per_μm_eV": 5.56, "onset_above_band_gap_eV": 0.22, "onset_of_direct_absorption_at_10_per_μm_eV": 5.73, "direct_absorption_at_589_nm_per_μm": 0, "efficiency_of_an_ideal_solar_cell_0.5_μm_thick_by_direct_absorption_percent": 0.0}, "ground_state": {"method": "r²SCAN", "program": "dft", "energy_above_hull_meV_per_atom": 11, "magnetic_order": "none"}, "notes_on_the_results": {"notes": ["Every transition is moved up by 0.88 eV, which makes the least direct gap 5.56 eV, as in HSE06. The band gap in HSE06 is 5.34 eV, and without phonons nothing is absorbed between the two.", "The transition across r²SCAN's least direct gap, at the zone-boundary point k = (0.5, 0, 0.5), is weak: its Kane energy 2|p|²/m is 0.49 eV, as a mean over polarisations (0.64 across c and 0.20 along c). The first transition at that point whose mean Kane energy is 1 eV or more lies 0.68 eV higher.", "The polarisations' onsets lie close together: their spread, from where one reaches 1 per μm to where all do, is 0.06 eV.", "Up to 13 eV, the mean ε₂, smoothed by 0.1 eV, has peaks of 5.4 at 6.5 eV, 4.4 at 7.8 eV, 3.8 at 10.3 eV and 4.4 at 11.8 eV.", "Spin–orbit coupling, which is left out, narrows the least direct gap by 0.45 eV, and may move the onsets by as much."]}, "run_times": {"this_property": ["HSE06 single point with band energies (13 atoms, 25 k-points, bands at 5 k-points): 14 s on 16 vCPUs (Intel Xeon).", "r²SCAN single point with independent-particle optics (13 atoms, 108 k-points, 108 bands, k·p interpolation between the k-points): 47 s on 4 vCPUs (Intel Xeon).", "r²SCAN single point with independent-particle optics (13 atoms, 108 k-points, 1 k-point for the optics, 37 empty bands): 16 s on 4 vCPUs (Intel Xeon).", "Together these used 7.9 vCPU-minutes."]}}